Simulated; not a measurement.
{"formula": "Hf2AlSn", "space_group": "P2_1/m", "property": "Mössbauer parameters", "of": {"nucleus": "119Sn"}, "method": {"name": "r²SCAN", "program": "dft", "known_error": "In our tests its isomer shifts missed 27 measured ones by 0.12 mm/s on average, and its splittings were typically a quarter off, and too large for tin(II)."}, "notes": ["The parameters are for atoms at rest. Velocities are for the γ ray of 23.87 keV. The splitting has the sign of eQVzz, for the excited level's tabulated quadrupole moment Q of −132 mb (Stone, IAEA, INDC(NDS)-0833, 2021).", "The isomer shift is against CaSnO₃ or SnO₂, from the density at the nucleus by a straight line that is fitted to the measured shifts of 27 sites. How well it ranks similar crystals hasn't been tested.", "Spin–orbit coupling is left out, which can move the gradients at and beside Hf and Sn. In our tests it moved some heavy elements' by next to nothing, and Bi's in Bi₂Se₃ by over half."], "values": {"sites": {"Sn": {"isomer_shift_mm_per_s": 1.62, "quadrupole_splitting_mm_per_s": 0.18, "Vzz_1e21_V_per_m2": -2.12, "asymmetry": 0.03, "Vzz_axis": "at 73° to its shortest bond (to Al)"}}}, "structure": {"cell": {"a": 5.636, "b": 4.011, "c": 7.817, "beta": 110.72}, "sites": [["Hf", "2e", 0.2437, 0.25, 0.4337], ["Hf", "2e", 0.6903, 0.25, 0.9183], ["Al", "2e", 0.6307, 0.25, 0.2936], ["Sn", "2e", 0.1107, 0.25, 0.7902]], "relaxed_in": "r²SCAN", "starting_structure": "a guess, made by putting other elements into a known structure and scaling its cell"}, "ground_state": {"method": "r²SCAN", "program": "dft", "energy_above_hull_meV_per_atom": 109, "magnetic_order": "none"}, "notes_on_the_results": {"notes": ["By Löwdin's projections, Sn's valence shell holds 1.19 s and 3.03 p electrons, of which the p orbital along the axis of Vzz holds 1.03 electrons, and the two across it 1.00 each on average. These counts move charge from anions to cations, so they compare only between sites with like neighbours, and to about 0.03 electron. In our tests an imbalance of under 0.2 electron followed the gradient poorly. In a few test crystals an s electron was worth about +3.6 mm/s of shift, and a p electron −0.4."]}, "run_times": {"this_property": ["r²SCAN single point with electric field gradients, 2 runs (8 atoms): 19 s (1,120 k-points) and 39 s (2,376 k-points) on 16 vCPUs (AMD EPYC).", "r²SCAN single point (8 atoms, 560 k-points): 18 s on 16 vCPUs (AMD EPYC).", "Together these used 20 vCPU-minutes."]}}